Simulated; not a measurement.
{"material": "V₂B₃ on diamond(110)", "family": "contacts to diamond", "design": {"semiconductor": "diamond", "face": "(110)", "contact": "V2B3", "termination": null}, "name": "V₂B₃ on diamond(110)", "semiconductor": "diamond", "semiconductor_face": "(110)", "contact": "V2B3", "contact_structure": "relaxed from COD 1510956", "contact_space_group": "Cmcm", "spin": "none, so any magnetic order is left out", "terminating_element": null, "segregated_element": null, "method": "Periodic cells of alternating semiconductor and contact, each with two interfaces and its own orientation of the contact, which takes the strain. The learned potential PET-MAD chose each cell's endings and arrangement. Our DFT code then relaxed all but the semiconductor's middle in r²SCAN (PAW, 480 eV). A barrier joins r²SCAN's Fermi level to the bulk's HSE06 band edges through the electrostatic potential in that middle, with spin–orbit coupling in the valence edge. It and the interface energy are means of the cell's two interfaces. The interface energy is against the bulk semiconductor and the strained contact, whose strain energy is the learned potential's, at the chemical potentials given, which are in the middle of any range that is left free, and against the pure element for any added atoms. That with no reservoir has each cell at the potentials that favour it least, of those that the two crystals allow. A relaxation has settled once its forces are under 0.12 eV/Å and the next step promises under 0.03 eV, or once they are under 0.35 eV/Å and two steps have gained under 0.03 eV.", "check_against_measurements": {"summary": "This method failed its comparison with measurements on such contacts. Against published hole barriers of 38 contacts on bare or terminated diamond, it was 0.62 eV off (root mean square), and 0.31 eV too high on average. The difference between two contacts or terminations was 0.66 eV off, which ties with the 0.67 eV of predicting none. Compounds and interface energies are unchecked. That comparison came before terminated faces were made to keep their order, and a rerun of most of those cases was no better. The calculated gap is 5.30 eV, against a measured 5.47 (as quoted by Baumann and Nemanich, Journal of Applied Physics 83, 2072, 1998). So these values are this method's, and aren't known to be a real contact's.", "properties": {}}, "notes": ["every interface is clean and at 0 K; the search lets the outer 3 to 4 Å of each crystal mix, which for a reactive metal can take up most or all of the contact, as that may be only 11 Å thick", "the search is short and can miss the lowest arrangement, and the barriers have no image lowering or band bending", "the k-mesh is shifted to leave out the zone's centre, so states at a band's very edge aren't sampled; a negative barrier means that the Fermi level lies in the band, and its size is rough", "VASP supplied the band edges' small steps from the k-mesh to the true extrema, and the spin–orbit shift"], "electron_barrier_eV": 4.28, "hole_barrier_eV": 1.02, "hse06_band_gap_eV": 5.3, "interface_energy_J_per_m2": 4.29, "interface_energy_with_no_reservoir_J_per_m2": 4.92, "values_are": "means over the cells", "cells_without_a_result": 0, "barrier_standard_error_eV": 0.1, "barrier_standard_error_is": "from the 0.14 eV by which such a contact's cells usually scatter", "chemical_potentials_against_the_elements_eV": {"C": 0.0, "V": -1.06, "B": -0.71}, "cells": [{"contact_face": "(010)", "contact_strains_percent": [3.9, -3.9], "area_angstrom2": 44.8, "formula": "C130B40V30", "electron_barrier_eV": 4.37, "hole_barrier_eV": 0.93, "interface_energy_J_per_m2": 4.07, "k_mesh": [6, 4, 1], "largest_force_eV_per_angstrom": 0.304, "relaxation_settled": true, "thickest_mixed_layer_angstrom": 0.0, "contact_atoms": 70, "contact_atoms_over_3.6_angstrom_from_the_semiconductors": 40, "structure_from_the_learned_potential": {"lattice_angstrom": [[2.518, 3.561, 0.0], [-7.553, 7.121, 0.0], [-2.264, 3.912, 30.217]], "species": ["V", "V", "V", "V", "V", "B", "B", "B", "B", "B", "B", "B", "B", "B", "B", "V", "V", "V", "V", "V", "C", "C", "C", "C", "C", "C", "C", "C", "C", "C", "C", "C", "C", "C", "C", "C", "C", "C", "C", "C", "C", "C", "C", "C", "C", "C", "C", "C", "C", "C", "C", "C", "C", "C", "C", "C", "C", "C", "C", "C", "C", "C", "C", "C", "C", "C", "C", "C", "C", "C", "C", "C", "C", "C", "C", "C", "C", "C", "C", "C", "C", "C", "C", "C", "C", "C", "C", "C", "C", "C", "C", "C", "C", "C", "C", "C", "C", "C", "C", "C", "C", "C", "C", "C", "C", "C", "C", "C", "C", "C", "C", "C", "C", "C", "C", "C", "C", "C", "C", "C", "C", "C", "C", "C", "C", "C", "C", "C", "C", "C", "C", "C", "C", "C", "C", "C", "C", "C", "C", "C", "C", "C", "C", "C", "C", "C", "C", "C", "C", "C", "V", "V", "V", "V", "V", "B", "B", "B", "B", "B", "B", "B", "B", "B", "B", "V", "V", "V", "V", "V", "B", "B", "B", "B", "B", "B", "B", "B", "B", "B", "V", "V", "V", "V", "V", "V", "V", "V", "V", "V", "B", "B", "B", "B", "B", "B", "B", "B", "B", "B"], "cartesian_positions_angstrom": [[-0.63, 2.23, -12.462], [-4.156, 4.361, -12.453], [-4.654, 7.22, -12.452], [-1.137, 5.079, -12.446], [-5.156, 10.063, -12.444], [-2.404, 3.296, -11.582], [-6.405, 8.286, -11.582], [0.63, 4.011, -11.581], [-3.392, 8.988, -11.567], [-2.901, 6.154, -11.568], [-6.159, 6.845, -10.735], [-2.645, 4.738, -10.735], [-3.142, 7.571, -10.712], [0.387, 5.427, -10.703], [0.879, 2.595, -10.703], [-0.922, 3.646, -9.959], [-0.33, 0.817, -9.96], [-4.399, 5.791, -9.892], [-1.353, 6.546, -9.858], [-4.936, 8.595, -9.857], [-3.806, 4.438, -8.186], [-5.006, 7.136, -8.185], [-2.518, 3.617, -8.18], [-6.294, 7.953, -8.178], [-1.262, 4.474, -8.138], [-2.52, 7.144, -8.133], [-5.031, 10.655, -8.139], [-3.778, 7.991, -8.134], [-0.021, 3.627, -8.111], [1.279, 4.379, -8.115], [-2.509, 2.677, -6.951], [1.252, 1.774, -6.95], [-0.007, 2.655, -6.938], [-1.254, 1.79, -6.942], [-1.26, 5.38, -6.928], [-3.777, 5.352, -6.927], [-5.028, 6.218, -6.926], [-5.03, 9.75, -6.927], [-2.524, 6.227, -6.918], [-3.765, 8.902, -6.916], [-2.517, 3.563, -5.671], [-6.291, 8.008, -5.672], [0.003, 3.563, -5.668], [1.264, 4.45, -5.668], [0.004, -0.003, -5.67], [-1.258, 4.451, -5.671], [-5.031, 7.124, -5.668], [-3.779, 4.445, -5.669], [-2.519, 7.117, -5.653], [-3.771, 8.01, -5.653], [-2.516, 2.669, -4.407], [-1.257, 1.78, -4.408], [-0.0, 2.675, -4.408], [1.259, 1.785, -4.41], [-5.031, 9.792, -4.409], [-2.518, 6.226, -4.401], [-3.779, 5.338, -4.408], [-1.256, 5.337, -4.41], [-5.035, 6.233, -4.408], [-3.773, 8.902, -4.401], [-5.036, 7.121, -3.147], [-3.777, 8.011, -3.147], [-2.518, 3.561, -3.147], [-1.259, 4.451, -3.147], [-2.518, 7.121, -3.147], [-3.777, 4.451, -3.147], [-5.036, 10.682, -3.147], [-6.294, 8.011, -3.147], [0.0, 3.561, -3.147], [1.259, 4.451, -3.147], [-3.777, 8.902, -1.888], [-5.036, 6.231, -1.888], [-1.259, 5.341, -1.888], [-2.518, 2.67, -1.888], [-3.777, 5.341, -1.888], [-2.518, 6.231, -1.888], [1.259, 1.78, -1.888], [-5.036, 9.792, -1.888], [-1.259, 1.78, -1.888], [0.0, 2.67, -1.888], [-5.036, 7.121, -0.629], [-3.777, 8.011, -0.629], [-2.518, 3.561, -0.629], [-1.259, 4.451, -0.629], [-2.518, 7.121, -0.629], [-3.777, 4.451, -0.629], [-7.553, 7.121, -0.629], [-6.294, 8.011, -0.629], [0.0, 3.561, -0.629], [1.259, 4.451, -0.629], [-3.777, 8.902, 0.629], [-5.036, 6.231, 0.629], [-1.259, 5.341, 0.629], [-2.518, 2.67, 0.629], [-3.777, 5.341, 0.629], [-2.518, 6.231, 0.629], [1.259, 1.78, 0.629], [-5.036, 9.792, 0.629], [-1.259, 1.78, 0.629], [0.0, 2.67, 0.629], [-5.036, 7.121, 1.888], [-3.777, 8.011, 1.888], [-2.518, 3.561, 1.888], [-1.259, 4.451, 1.888], [-2.518, 7.121, 1.888], [-3.777, 4.451, 1.888], [-5.036, 10.682, 1.888], [-6.294, 8.011, 1.888], [0.0, 3.561, 1.888], [1.259, 4.451, 1.888], [-3.777, 8.902, 3.147], [-5.036, 6.231, 3.147], [-1.259, 5.341, 3.147], [-2.518, 2.67, 3.147], [-3.777, 5.341, 3.147], [-2.518, 6.231, 3.147], [-6.294, 8.902, 3.147], [-5.036, 9.792, 3.147], [-1.259, 1.78, 3.147], [0.0, 2.67, 3.147], [-2.525, 7.119, 4.402], [-3.779, 8.009, 4.395], [-6.306, 8.005, 4.408], [-3.783, 4.448, 4.408], [1.251, 4.452, 4.406], [-1.26, 4.453, 4.402], [-5.042, 7.122, 4.41], [-0.004, 3.559, 4.409], [2.508, 3.557, 4.414], [-2.518, 3.564, 4.415], [-2.523, 6.219, 5.659], [-3.773, 8.9, 5.662], [-1.266, 5.368, 5.668], [-5.033, 6.216, 5.672], [-5.036, 9.747, 5.668], [-3.782, 5.35, 5.673], [-1.25, 1.787, 5.684], [-0.005, 2.652, 5.682], [-6.301, 8.888, 5.69], [-2.515, 2.665, 5.689], [-0.017, 3.619, 6.857], [1.275, 4.376, 6.858], [-1.262, 4.458, 6.875], [-5.038, 10.654, 6.879], [-2.522, 7.132, 6.875], [-3.775, 7.984, 6.877], [-2.519, 3.604, 6.922], [-5.008, 7.137, 6.928], [-6.299, 7.95, 6.921], [-3.807, 4.422, 6.925], [-1.357, 6.536, 8.6], [-4.938, 8.593, 8.599], [-4.403, 5.784, 8.63], [-0.924, 3.639, 8.704], [-0.328, 0.814, 8.703], [0.384, 5.421, 9.444], [0.881, 2.59, 9.445], [-3.146, 7.565, 9.454], [-2.647, 4.73, 9.476], [-6.161, 6.839, 9.478], [-2.901, 6.148, 10.308], [-3.391, 8.982, 10.308], [0.632, 4.006, 10.323], [-2.404, 3.29, 10.323], [-6.403, 8.281, 10.324], [-1.137, 5.072, 11.186], [-5.155, 10.058, 11.186], [-4.653, 7.214, 11.192], [-4.156, 4.355, 11.193], [-0.628, 2.224, 11.202], [0.631, 4.005, 12.064], [-2.395, 3.29, 12.062], [-2.898, 6.141, 12.059], [-3.394, 8.989, 12.059], [-6.414, 8.28, 12.062], [0.378, 5.429, 13.002], [-2.644, 4.717, 12.999], [-3.147, 7.565, 13.001], [-6.166, 6.853, 12.999], [0.883, 2.582, 13.001], [-0.881, 3.649, 13.651], [-1.386, 6.498, 13.648], [-4.405, 5.785, 13.652], [-4.908, 8.634, 13.648], [-0.376, 0.802, 13.65], [0.381, 5.43, 15.311], [-2.641, 4.718, 15.308], [-3.146, 7.565, 15.308], [-6.168, 6.855, 15.31], [0.883, 2.582, 15.306], [-0.878, 3.648, 15.959], [-1.382, 6.497, 15.956], [-4.405, 5.784, 15.957], [-4.909, 8.633, 15.958], [-0.376, 0.8, 15.957], [-1.127, 5.075, 16.897], [-4.152, 4.361, 16.895], [-4.66, 7.207, 16.896], [-5.163, 10.058, 16.899], [-0.624, 2.224, 16.9]]}, "structure_relaxed_in_r2scan": {"lattice_angstrom": [[2.518, 3.561, 0.0], [-7.553, 7.121, 0.0], [-2.258, 3.913, 30.2]], "species": ["V", "V", "V", "V", "V", "B", "B", "B", "B", "B", "B", "B", "B", "B", "B", "V", "V", "V", "V", "V", "C", "C", "C", "C", "C", "C", "C", "C", "C", "C", "C", "C", "C", "C", "C", "C", "C", "C", "C", "C", "C", "C", "C", "C", "C", "C", "C", "C", "C", "C", "C", "C", "C", "C", "C", "C", "C", "C", "C", "C", "C", "C", "C", "C", "C", "C", "C", "C", "C", "C", "C", "C", "C", "C", "C", "C", "C", "C", "C", "C", "C", "C", "C", "C", "C", "C", "C", "C", "C", "C", "C", "C", "C", "C", "C", "C", "C", "C", "C", "C", "C", "C", "C", "C", "C", "C", "C", "C", "C", "C", "C", "C", "C", "C", "C", "C", "C", "C", "C", "C", "C", "C", "C", "C", "C", "C", "C", "C", "C", "C", "C", "C", "C", "C", "C", "C", "C", "C", "C", "C", "C", "C", "C", "C", "C", "C", "C", "C", "C", "C", "V", "V", "V", "V", "V", "B", "B", "B", "B", "B", "B", "B", "B", "B", "B", "V", "V", "V", "V", "V", "B", "B", "B", "B", "B", "B", "B", "B", "B", "B", "V", "V", "V", "V", "V", "V", "V", "V", "V", "V", "B", "B", "B", "B", "B", "B", "B", "B", "B", "B"], "cartesian_positions_angstrom": [[-0.632, 2.228, -12.469], [-4.172, 4.357, -12.438], [-4.647, 7.221, -12.436], [-1.14, 5.081, -12.434], [-5.162, 10.058, -12.435], [-2.408, 3.29, -11.579], [-6.41, 8.289, -11.579], [0.627, 4.009, -11.556], [-3.4, 8.985, -11.549], [-2.902, 6.153, -11.55], [-6.162, 6.844, -10.717], [-2.659, 4.734, -10.717], [-3.15, 7.569, -10.673], [0.402, 5.437, -10.689], [0.851, 2.581, -10.689], [-0.936, 3.622, -9.97], [-0.328, 0.839, -9.967], [-4.41, 5.788, -9.876], [-1.329, 6.548, -9.836], [-4.976, 8.586, -9.834], [-3.81, 4.427, -8.2], [-5.009, 7.142, -8.197], [-2.521, 3.614, -8.175], [-6.3, 7.953, -8.177], [-1.264, 4.472, -8.133], [-2.534, 7.14, -8.125], [-5.039, 10.656, -8.134], [-3.774, 7.996, -8.121], [-0.016, 3.63, -8.107], [1.263, 4.372, -8.106], [-2.52, 2.678, -6.947], [1.253, 1.773, -6.954], [-0.01, 2.655, -6.944], [-1.259, 1.792, -6.944], [-1.269, 5.379, -6.927], [-3.782, 5.347, -6.931], [-5.031, 6.221, -6.926], [-5.031, 9.75, -6.929], [-2.529, 6.23, -6.922], [-3.769, 8.903, -6.916], [-2.517, 3.574, -5.672], [-6.298, 8.004, -5.677], [0.002, 3.565, -5.67], [1.261, 4.454, -5.662], [-0.002, -0.008, -5.67], [-1.256, 4.46, -5.667], [-5.035, 7.122, -5.668], [-3.784, 4.451, -5.669], [-2.526, 7.122, -5.656], [-3.775, 8.009, -5.652], [-2.517, 2.674, -4.413], [-1.258, 1.787, -4.403], [0.001, 2.676, -4.41], [1.253, 1.777, -4.413], [-5.037, 9.785, -4.406], [-2.522, 6.235, -4.405], [-3.777, 5.342, -4.404], [-1.262, 5.348, -4.403], [-5.037, 6.228, -4.403], [-3.775, 8.898, -4.404], [-5.036, 7.121, -3.147], [-3.777, 8.011, -3.147], [-2.518, 3.561, -3.147], [-1.259, 4.451, -3.147], [-2.518, 7.121, -3.147], [-3.777, 4.451, -3.147], [-5.036, 10.682, -3.147], [-6.294, 8.011, -3.147], [0.0, 3.561, -3.147], [1.259, 4.451, -3.147], [-3.777, 8.902, -1.888], [-5.036, 6.231, -1.888], [-1.259, 5.341, -1.888], [-2.518, 2.67, -1.888], [-3.777, 5.341, -1.888], [-2.518, 6.231, -1.888], [1.259, 1.78, -1.888], [-5.036, 9.792, -1.888], [-1.259, 1.78, -1.888], [0.0, 2.67, -1.888], [-5.036, 7.121, -0.629], [-3.777, 8.011, -0.629], [-2.518, 3.561, -0.629], [-1.259, 4.451, -0.629], [-2.518, 7.121, -0.629], [-3.777, 4.451, -0.629], [-7.553, 7.121, -0.629], [-6.294, 8.011, -0.629], [0.0, 3.561, -0.629], [1.259, 4.451, -0.629], [-3.777, 8.902, 0.629], [-5.036, 6.231, 0.629], [-1.259, 5.341, 0.629], [-2.518, 2.67, 0.629], [-3.777, 5.341, 0.629], [-2.518, 6.231, 0.629], [1.259, 1.78, 0.629], [-5.036, 9.792, 0.629], [-1.259, 1.78, 0.629], [0.0, 2.67, 0.629], [-5.036, 7.121, 1.888], [-3.777, 8.011, 1.888], [-2.518, 3.561, 1.888], [-1.259, 4.451, 1.888], [-2.518, 7.121, 1.888], [-3.777, 4.451, 1.888], [-5.036, 10.682, 1.888], [-6.294, 8.011, 1.888], [0.0, 3.561, 1.888], [1.259, 4.451, 1.888], [-3.777, 8.902, 3.147], [-5.036, 6.231, 3.147], [-1.259, 5.341, 3.147], [-2.518, 2.67, 3.147], [-3.777, 5.341, 3.147], [-2.518, 6.231, 3.147], [-6.294, 8.902, 3.147], [-5.036, 9.792, 3.147], [-1.259, 1.78, 3.147], [0.0, 2.67, 3.147], [-2.519, 7.118, 4.394], [-3.771, 8.009, 4.394], [-6.294, 8.002, 4.407], [-3.777, 4.446, 4.412], [1.262, 4.45, 4.407], [-1.258, 4.454, 4.41], [-5.031, 7.122, 4.414], [0.003, 3.561, 4.409], [2.52, 3.554, 4.41], [-2.514, 3.564, 4.412], [-2.524, 6.226, 5.662], [-3.769, 8.901, 5.662], [-1.263, 5.375, 5.67], [-5.031, 6.218, 5.668], [-5.03, 9.751, 5.667], [-3.782, 5.347, 5.67], [-1.251, 1.792, 5.686], [-0.003, 2.654, 5.683], [-6.295, 8.889, 5.688], [-2.515, 2.673, 5.688], [-0.003, 3.627, 6.849], [1.271, 4.38, 6.852], [-1.251, 4.47, 6.876], [-5.035, 10.657, 6.875], [-2.522, 7.133, 6.867], [-3.764, 7.99, 6.865], [-2.51, 3.613, 6.914], [-5.004, 7.141, 6.937], [-6.294, 7.955, 6.918], [-3.802, 4.426, 6.94], [-1.317, 6.548, 8.578], [-4.965, 8.585, 8.576], [-4.4, 5.786, 8.618], [-0.929, 3.614, 8.71], [-0.322, 0.833, 8.712], [0.409, 5.433, 9.432], [0.859, 2.576, 9.432], [-3.143, 7.566, 9.415], [-2.649, 4.73, 9.46], [-6.152, 6.84, 9.459], [-2.894, 6.15, 10.292], [-3.392, 8.982, 10.292], [0.634, 4.004, 10.299], [-2.4, 3.285, 10.322], [-6.402, 8.284, 10.321], [-1.131, 5.077, 11.177], [-5.154, 10.054, 11.176], [-4.639, 7.217, 11.18], [-4.164, 4.353, 11.178], [-0.626, 2.224, 11.211], [0.634, 4.005, 12.045], [-2.395, 3.292, 12.05], [-2.891, 6.145, 12.038], [-3.394, 8.987, 12.038], [-6.409, 8.278, 12.05], [0.379, 5.427, 12.993], [-2.64, 4.719, 12.986], [-3.142, 7.566, 12.989], [-6.164, 6.852, 12.988], [0.888, 2.582, 12.994], [-0.877, 3.648, 13.645], [-1.381, 6.497, 13.643], [-4.402, 5.786, 13.641], [-4.906, 8.635, 13.644], [-0.372, 0.8, 13.646], [0.382, 5.43, 15.3], [-2.639, 4.718, 15.298], [-3.144, 7.566, 15.296], [-6.164, 6.852, 15.299], [0.885, 2.58, 15.301], [-0.876, 3.647, 15.957], [-1.378, 6.5, 15.949], [-4.404, 5.784, 15.948], [-4.906, 8.635, 15.955], [-0.374, 0.8, 15.954], [-1.121, 5.074, 16.893], [-4.15, 4.361, 16.897], [-4.66, 7.21, 16.893], [-5.158, 10.061, 16.904], [-0.625, 2.221, 16.904]]}}, {"contact_face": "(010)", "contact_strains_percent": [2.0, -2.1], "area_angstrom2": 53.8, "formula": "C180B48V36", "electron_barrier_eV": 4.19, "hole_barrier_eV": 1.11, "interface_energy_J_per_m2": 4.5, "k_mesh": [4, 4, 1], "largest_force_eV_per_angstrom": 0.314, "relaxation_settled": true, "thickest_mixed_layer_angstrom": 0.0, "contact_atoms": 84, "contact_atoms_over_3.6_angstrom_from_the_semiconductors": 54, "structure_from_the_learned_potential": {"lattice_angstrom": [[5.035, 3.561, 0.0], [-5.035, 7.121, 0.0], [1.257, 0.888, 32.797]], "species": ["V", "V", "V", "V", "V", "V", "B", "B", "B", "B", "B", "B", "B", "B", "B", "B", "B", "B", "V", "V", "V", "V", "V", "V", "C", "C", "C", "C", "C", "C", "C", "C", "C", "C", "C", "C", "C", "C", "C", "C", "C", "C", "C", "C", "C", "C", "C", "C", "C", "C", "C", "C", "C", "C", "C", "C", "C", "C", "C", "C", "C", "C", "C", "C", "C", "C", "C", "C", "C", "C", "C", "C", "C", "C", "C", "C", "C", "C", "C", "C", "C", "C", "C", "C", "C", "C", "C", "C", "C", "C", "C", "C", "C", "C", "C", "C", "C", "C", "C", "C", "C", "C", "C", "C", "C", "C", "C", "C", "C", "C", "C", "C", "C", "C", "C", "C", "C", "C", "C", "C", "C", "C", "C", "C", "C", "C", "C", "C", "C", "C", "C", "C", "C", "C", "C", "C", "C", "C", "C", "C", "C", "C", "C", "C", "C", "C", "C", "C", "C", "C", "C", "C", "C", "C", "C", "C", "C", "C", "C", "C", "C", "C", "C", "C", "C", "C", "C", "C", "C", "C", "C", "C", "C", "C", "C", "C", "C", "C", "C", "C", "C", "C", "C", "C", "C", "C", "C", "C", "C", "C", "C", "C", "C", "C", "C", "C", "C", "C", "C", "C", "C", "C", "C", "C", "V", "V", "V", "V", "V", "V", "B", "B", "B", "B", "B", "B", "B", "B", "B", "B", "B", "B", "V", "V", "V", "V", "V", "V", "B", "B", "B", "B", "B", "B", "B", "B", "B", "B", "B", "B", "V", "V", "V", "V", "V", "V", "V", "V", "V", "V", "V", "V", "B", "B", "B", "B", "B", "B", "B", "B", "B", "B", "B", "B"], "cartesian_positions_angstrom": [[-0.645, 1.328, -12.503], [1.881, 3.105, -12.502], [-2.322, 3.7, -12.476], [-1.478, 7.852, -12.475], [-3.998, 6.073, -12.473], [0.198, 5.48, -12.471], [-1.901, 5.777, -11.621], [-0.238, 3.391, -11.619], [-3.56, 8.165, -11.62], [-1.065, 9.916, -11.612], [2.3, 5.2, -11.612], [0.616, 7.556, -11.56], [3.138, 3.999, -10.786], [0.621, 2.218, -10.77], [-2.758, 6.958, -10.767], [-1.038, 4.599, -10.766], [1.442, 6.345, -10.7], [-0.203, 8.773, -10.701], [0.152, 0.235, -10.013], [1.09, 4.202, -10.009], [-3.068, 4.856, -9.94], [-0.737, 6.696, -9.93], [-1.462, 2.518, -9.914], [2.702, 1.917, -9.911], [2.492, 3.576, -8.23], [3.796, 4.427, -8.235], [-3.734, 7.929, -8.197], [-0.044, 3.643, -8.193], [-2.499, 3.628, -8.159], [-1.276, 7.949, -8.156], [0.004, 7.163, -8.097], [-5.018, 7.133, -8.098], [1.254, 7.97, -8.099], [1.241, 4.433, -8.096], [-1.29, 4.452, -8.087], [-2.482, 7.126, -8.088], [1.261, 1.792, -6.972], [-0.01, 2.653, -6.973], [-1.257, 1.778, -6.96], [2.509, 2.663, -6.958], [2.526, 6.217, -6.94], [-1.269, 8.918, -6.938], [1.26, 5.359, -6.925], [-0.002, 9.772, -6.922], [-0.0, 6.233, -6.9], [-3.773, 5.342, -6.906], [-2.514, 6.205, -6.9], [-1.256, 5.37, -6.899], [3.775, 4.445, -5.678], [0.002, 3.557, -5.678], [2.514, 3.56, -5.68], [1.25, 0.893, -5.676], [-2.512, 3.556, -5.657], [-1.265, 8.009, -5.662], [1.26, 4.452, -5.662], [-2.528, 7.128, -5.651], [-0.004, 10.678, -5.659], [0.001, 7.125, -5.643], [-1.256, 4.446, -5.654], [1.261, 8.011, -5.646], [0.001, 2.67, -4.411], [-1.259, 1.779, -4.408], [1.257, 1.782, -4.411], [2.515, 2.673, -4.411], [2.52, 6.227, -4.401], [-1.263, 8.905, -4.407], [1.257, 5.342, -4.401], [-2.52, 6.232, -4.396], [-0.004, 9.795, -4.397], [-0.002, 6.234, -4.394], [-1.259, 5.343, -4.396], [-3.779, 5.344, -4.395], [-2.518, 7.121, -3.147], [1.259, 8.011, -3.147], [2.518, 3.561, -3.147], [-3.777, 8.011, -3.147], [0.0, 3.561, -3.147], [3.777, 4.451, -3.147], [0.0, 7.121, -3.147], [-1.259, 4.451, -3.147], [0.0, 0.0, -3.147], [-1.259, 8.011, -3.147], [-2.518, 3.561, -3.147], [1.259, 4.451, -3.147], [-1.259, 8.902, -1.888], [-2.518, 6.231, -1.888], [3.777, 5.341, -1.888], [2.518, 2.67, -1.888], [1.259, 5.341, -1.888], [0.0, 2.67, -1.888], [-3.777, 5.341, -1.888], [0.0, 6.231, -1.888], [1.259, 1.78, -1.888], [0.0, 9.792, -1.888], [-1.259, 5.341, -1.888], [2.518, 6.231, -1.888], [0.0, 0.0, -0.629], [-1.259, 8.011, -0.629], [0.0, 3.561, -0.629], [3.777, 4.451, -0.629], [-2.518, 3.561, -0.629], [1.259, 4.451, -0.629], [-2.518, 7.121, -0.629], [1.259, 8.011, -0.629], [2.518, 3.561, -0.629], [1.259, 0.89, -0.629], [0.0, 7.121, -0.629], [-1.259, 4.451, -0.629], [1.259, 1.78, 0.629], [0.0, 9.792, 0.629], [1.259, 5.341, 0.629], [0.0, 2.67, 0.629], [-1.259, 5.341, 0.629], [2.518, 6.231, 0.629], [-1.259, 8.902, 0.629], [-2.518, 6.231, 0.629], [-1.259, 1.78, 0.629], [2.518, 2.67, 0.629], [-3.777, 5.341, 0.629], [0.0, 6.231, 0.629], [2.518, 3.561, 1.888], [1.259, 0.89, 1.888], [-2.518, 3.561, 1.888], [1.259, 4.451, 1.888], [0.0, 7.121, 1.888], [-1.259, 4.451, 1.888], [0.0, 0.0, 1.888], [-1.259, 8.011, 1.888], [0.0, 3.561, 1.888], [3.777, 4.451, 1.888], [-2.518, 7.121, 1.888], [1.259, 8.011, 1.888], [-1.259, 1.78, 3.147], [2.518, 2.67, 3.147], [-1.259, 5.341, 3.147], [2.518, 6.231, 3.147], [-3.777, 5.341, 3.147], [0.0, 6.231, 3.147], [1.259, 1.78, 3.147], [0.0, 9.792, 3.147], [1.259, 5.341, 3.147], [0.0, 2.67, 3.147], [-1.259, 8.902, 3.147], [-2.518, 6.231, 3.147], [2.512, 3.564, 4.395], [1.256, 4.457, 4.404], [0.0, -0.003, 4.404], [3.776, 4.448, 4.396], [0.001, 3.563, 4.401], [-1.258, 4.453, 4.404], [2.519, 7.123, 4.402], [-3.777, 8.007, 4.398], [-1.265, 8.011, 4.402], [-2.52, 7.117, 4.408], [1.256, 8.006, 4.404], [-0.007, 7.124, 4.406], [1.263, 1.779, 5.651], [-1.252, 1.781, 5.648], [2.521, 2.673, 5.651], [0.004, 2.676, 5.658], [1.255, 5.346, 5.668], [-1.257, 8.895, 5.661], [2.519, 6.232, 5.659], [-1.265, 5.337, 5.674], [0.001, 9.788, 5.668], [-3.779, 5.334, 5.668], [-0.007, 6.229, 5.665], [-2.52, 6.228, 5.678], [3.78, 4.452, 6.903], [2.522, 3.562, 6.906], [1.257, 0.883, 6.91], [1.26, 4.452, 6.924], [-0.008, 3.576, 6.914], [-1.254, 8.009, 6.924], [-5.034, 7.115, 6.926], [-2.526, 3.556, 6.923], [-1.271, 4.453, 6.942], [-2.518, 7.121, 6.944], [-0.001, 7.119, 6.934], [1.256, 8.01, 6.942], [0.002, 2.647, 8.153], [-1.255, 1.782, 8.162], [1.254, 1.805, 8.154], [2.507, 2.669, 8.161], [2.514, 6.21, 8.184], [-1.263, 8.924, 8.181], [1.241, 5.364, 8.196], [0.008, 9.77, 8.2], [-0.009, 6.237, 8.218], [-3.766, 5.351, 8.219], [-2.516, 6.216, 8.235], [-1.247, 5.357, 8.233], [0.038, 3.56, 9.345], [1.223, 0.896, 9.35], [-1.274, 7.999, 9.355], [3.771, 4.408, 9.355], [2.52, 3.599, 9.356], [-2.499, 3.573, 9.357], [1.241, 4.388, 9.412], [0.018, 0.063, 9.418], [-2.562, 7.209, 9.453], [-1.213, 4.368, 9.456], [1.282, 7.997, 9.493], [-0.022, 7.14, 9.494], [0.183, 5.479, 11.168], [-3.982, 6.074, 11.174], [1.777, 3.128, 11.187], [-0.549, 1.298, 11.195], [-1.428, 7.76, 11.268], [-2.372, 3.793, 11.272], [2.312, 5.211, 11.956], [-1.079, 9.9, 11.957], [-0.245, 3.394, 12.025], [-3.558, 8.156, 12.025], [-1.902, 5.775, 12.029], [0.616, 7.555, 12.047], [3.132, 3.994, 12.814], [1.451, 6.353, 12.872], [-0.219, 8.758, 12.872], [-1.045, 4.602, 12.877], [-2.758, 6.949, 12.877], [0.615, 2.215, 12.879], [-2.322, 9.039, 13.729], [1.038, 4.29, 13.73], [-1.482, 2.51, 13.73], [-4.842, 7.259, 13.732], [-0.639, 6.663, 13.76], [-3.164, 4.887, 13.762], [3.133, 3.994, 14.589], [0.615, 2.214, 14.612], [1.455, 6.365, 14.612], [-1.061, 4.588, 14.616], [-0.224, 8.745, 14.612], [-2.743, 6.961, 14.616], [2.297, 5.178, 15.543], [-0.224, 3.401, 15.55], [0.615, 7.555, 15.553], [-1.902, 5.775, 15.556], [-1.066, 9.932, 15.543], [-3.581, 8.149, 15.55], [1.876, 3.107, 16.196], [-0.645, 1.323, 16.196], [0.197, 5.479, 16.198], [-2.322, 3.697, 16.202], [-1.482, 7.854, 16.201], [-4.002, 6.072, 16.198], [2.294, 5.184, 17.854], [-0.225, 3.402, 17.858], [0.617, 7.558, 17.858], [-1.904, 5.774, 17.859], [-1.062, 9.93, 17.856], [-3.581, 8.149, 17.854], [1.875, 3.105, 18.498], [-0.643, 1.325, 18.501], [0.197, 5.479, 18.504], [-2.324, 3.701, 18.511], [-1.481, 7.852, 18.504], [-3.997, 6.069, 18.51], [1.034, 4.292, 19.44], [-1.484, 2.514, 19.443], [-0.643, 6.666, 19.444], [-3.162, 4.885, 19.464], [-2.32, 9.04, 19.439], [-4.839, 7.256, 19.443]]}, "structure_relaxed_in_r2scan": {"lattice_angstrom": [[5.035, 3.561, 0.0], [-5.035, 7.121, 0.0], [1.254, 0.886, 32.8]], "species": ["V", "V", "V", "V", "V", "V", "B", "B", "B", "B", "B", "B", "B", "B", "B", "B", "B", "B", "V", "V", "V", "V", "V", "V", "C", "C", "C", "C", "C", "C", "C", "C", "C", "C", "C", "C", "C", "C", "C", "C", "C", "C", "C", "C", "C", "C", "C", "C", "C", "C", "C", "C", "C", "C", "C", "C", "C", "C", "C", "C", "C", "C", "C", "C", "C", "C", "C", "C", "C", "C", "C", "C", "C", "C", "C", "C", "C", "C", "C", "C", "C", "C", "C", "C", "C", "C", "C", "C", "C", "C", "C", "C", "C", "C", "C", "C", "C", "C", "C", "C", "C", "C", "C", "C", "C", "C", "C", "C", "C", "C", "C", "C", "C", "C", "C", "C", "C", "C", "C", "C", "C", "C", "C", "C", "C", "C", "C", "C", "C", "C", "C", "C", "C", "C", "C", "C", "C", "C", "C", "C", "C", "C", "C", "C", "C", "C", "C", "C", "C", "C", "C", "C", "C", "C", "C", "C", "C", "C", "C", "C", "C", "C", "C", "C", "C", "C", "C", "C", "C", "C", "C", "C", "C", "C", "C", "C", "C", "C", "C", "C", "C", "C", "C", "C", "C", "C", "C", "C", "C", "C", "C", "C", "C", "C", "C", "C", "C", "C", "C", "C", "C", "C", "C", "C", "V", "V", "V", "V", "V", "V", "B", "B", "B", "B", "B", "B", "B", "B", "B", "B", "B", "B", "V", "V", "V", "V", "V", "V", "B", "B", "B", "B", "B", "B", "B", "B", "B", "B", "B", "B", "V", "V", "V", "V", "V", "V", "V", "V", "V", "V", "V", "V", "B", "B", "B", "B", "B", "B", "B", "B", "B", "B", "B", "B"], "cartesian_positions_angstrom": [[-0.648, 1.328, -12.509], [1.894, 3.114, -12.507], [-2.322, 3.697, -12.478], [-1.467, 7.866, -12.475], [-4.001, 6.07, -12.479], [0.207, 5.493, -12.477], [-1.897, 5.781, -11.626], [-0.245, 3.394, -11.627], [-3.546, 8.169, -11.627], [-1.052, 9.928, -11.607], [2.298, 5.195, -11.609], [0.62, 7.561, -11.558], [3.141, 4.002, -10.773], [0.623, 2.221, -10.772], [-2.771, 6.943, -10.746], [-1.022, 4.618, -10.748], [1.444, 6.342, -10.694], [-0.2, 8.782, -10.693], [0.187, 0.232, -10.009], [1.06, 4.211, -10.008], [-3.089, 4.862, -9.947], [-0.711, 6.696, -9.938], [-1.436, 2.514, -9.915], [2.681, 1.929, -9.911], [2.511, 3.569, -8.216], [3.788, 4.442, -8.224], [-3.727, 7.941, -8.186], [-0.047, 3.631, -8.184], [-2.487, 3.62, -8.179], [-1.29, 7.952, -8.172], [0.009, 7.159, -8.101], [-5.019, 7.13, -8.104], [1.25, 7.976, -8.102], [1.247, 4.437, -8.104], [-1.278, 4.45, -8.052], [-2.494, 7.122, -8.054], [1.265, 1.792, -6.971], [-0.007, 2.658, -6.971], [-1.257, 1.776, -6.956], [2.515, 2.67, -6.956], [2.526, 6.219, -6.94], [-1.267, 8.915, -6.937], [1.262, 5.36, -6.934], [-0.0, 9.77, -6.93], [0.002, 6.236, -6.905], [-3.772, 5.338, -6.906], [-2.516, 6.199, -6.895], [-1.255, 5.377, -6.897], [3.778, 4.447, -5.674], [0.004, 3.558, -5.676], [2.519, 3.562, -5.676], [1.259, 0.891, -5.675], [-2.506, 3.56, -5.666], [-1.262, 8.012, -5.665], [1.265, 4.455, -5.661], [-2.521, 7.129, -5.65], [-0.001, 10.68, -5.664], [0.004, 7.126, -5.65], [-1.249, 4.445, -5.651], [1.263, 8.009, -5.648], [0.002, 2.669, -4.412], [-1.258, 1.778, -4.412], [1.26, 1.784, -4.412], [2.518, 2.675, -4.412], [2.523, 6.229, -4.406], [-1.261, 8.907, -4.406], [1.259, 5.347, -4.4], [-2.52, 6.231, -4.399], [0.002, 9.792, -4.404], [-0.005, 6.235, -4.398], [-1.259, 5.343, -4.399], [-3.774, 5.341, -4.397], [-2.518, 7.121, -3.147], [1.259, 8.011, -3.147], [2.518, 3.561, -3.147], [-3.777, 8.011, -3.147], [0.0, 3.561, -3.147], [3.777, 4.451, -3.147], [0.0, 7.121, -3.147], [-1.259, 4.451, -3.147], [0.0, 0.0, -3.147], [-1.259, 8.011, -3.147], [-2.518, 3.561, -3.147], [1.259, 4.451, -3.147], [-1.259, 8.902, -1.888], [-2.518, 6.231, -1.888], [3.777, 5.341, -1.888], [2.518, 2.67, -1.888], [1.259, 5.341, -1.888], [0.0, 2.67, -1.888], [-3.777, 5.341, -1.888], [0.0, 6.231, -1.888], [1.259, 1.78, -1.888], [0.0, 9.792, -1.888], [-1.259, 5.341, -1.888], [2.518, 6.231, -1.888], [0.0, 0.0, -0.629], [-1.259, 8.011, -0.629], [0.0, 3.561, -0.629], [3.777, 4.451, -0.629], [-2.518, 3.561, -0.629], [1.259, 4.451, -0.629], [-2.518, 7.121, -0.629], [1.259, 8.011, -0.629], [2.518, 3.561, -0.629], [1.259, 0.89, -0.629], [0.0, 7.121, -0.629], [-1.259, 4.451, -0.629], [1.259, 1.78, 0.629], [0.0, 9.792, 0.629], [1.259, 5.341, 0.629], [0.0, 2.67, 0.629], [-1.259, 5.341, 0.629], [2.518, 6.231, 0.629], [-1.259, 8.902, 0.629], [-2.518, 6.231, 0.629], [-1.259, 1.78, 0.629], [2.518, 2.67, 0.629], [-3.777, 5.341, 0.629], [0.0, 6.231, 0.629], [2.518, 3.561, 1.888], [1.259, 0.89, 1.888], [-2.518, 3.561, 1.888], [1.259, 4.451, 1.888], [0.0, 7.121, 1.888], [-1.259, 4.451, 1.888], [0.0, 0.0, 1.888], [-1.259, 8.011, 1.888], [0.0, 3.561, 1.888], [3.777, 4.451, 1.888], [-2.518, 7.121, 1.888], [1.259, 8.011, 1.888], [-1.259, 1.78, 3.147], [2.518, 2.67, 3.147], [-1.259, 5.341, 3.147], [2.518, 6.231, 3.147], [-3.777, 5.341, 3.147], [0.0, 6.231, 3.147], [1.259, 1.78, 3.147], [0.0, 9.792, 3.147], [1.259, 5.341, 3.147], [0.0, 2.67, 3.147], [-1.259, 8.902, 3.147], [-2.518, 6.231, 3.147], [2.516, 3.562, 4.4], [1.26, 4.452, 4.406], [0.002, 0.0, 4.406], [3.777, 4.448, 4.398], [-0.0, 3.566, 4.4], [-1.259, 4.455, 4.409], [2.518, 7.125, 4.405], [-3.775, 8.01, 4.401], [-1.256, 8.011, 4.405], [-2.515, 7.122, 4.406], [1.258, 8.012, 4.406], [-0.001, 7.122, 4.406], [1.256, 1.78, 5.655], [-1.259, 1.786, 5.65], [2.517, 2.67, 5.653], [0.0, 2.679, 5.658], [1.259, 5.349, 5.663], [-1.258, 8.899, 5.661], [2.517, 6.241, 5.665], [-1.265, 5.344, 5.677], [0.0, 9.791, 5.667], [-3.78, 5.34, 5.669], [-0.002, 6.232, 5.668], [-2.52, 6.234, 5.676], [3.777, 4.451, 6.902], [2.521, 3.566, 6.904], [1.264, 0.878, 6.905], [1.26, 4.46, 6.928], [-0.002, 3.58, 6.909], [-1.258, 8.016, 6.923], [-5.032, 7.12, 6.929], [-2.52, 3.563, 6.927], [-1.263, 4.456, 6.942], [-2.514, 7.121, 6.941], [-0.005, 7.123, 6.933], [1.257, 8.012, 6.935], [0.001, 2.644, 8.151], [-1.253, 1.779, 8.16], [1.257, 1.813, 8.15], [2.512, 2.676, 8.16], [2.522, 6.212, 8.186], [-1.261, 8.926, 8.188], [1.253, 5.364, 8.2], [0.007, 9.777, 8.2], [-0.005, 6.236, 8.222], [-3.77, 5.345, 8.219], [-2.522, 6.226, 8.236], [-1.255, 5.355, 8.235], [0.02, 3.564, 9.311], [1.234, 0.898, 9.316], [-1.275, 8.008, 9.364], [3.765, 4.418, 9.357], [2.526, 3.597, 9.359], [-2.503, 3.566, 9.362], [1.226, 4.391, 9.429], [0.03, 0.062, 9.433], [-2.57, 7.2, 9.444], [-1.214, 4.379, 9.445], [1.269, 8.002, 9.481], [-0.013, 7.135, 9.483], [0.162, 5.488, 11.17], [-3.955, 6.072, 11.171], [1.808, 3.134, 11.197], [-0.568, 1.301, 11.2], [-1.462, 7.772, 11.267], [-2.334, 3.79, 11.268], [2.315, 5.218, 11.95], [-1.077, 9.9, 11.951], [-0.254, 3.381, 12.004], [-3.542, 8.177, 12.005], [-1.898, 5.78, 12.03], [0.62, 7.559, 12.031], [3.136, 3.998, 12.814], [1.462, 6.365, 12.866], [-0.223, 8.754, 12.866], [-1.03, 4.606, 12.884], [-2.765, 6.952, 12.886], [0.62, 2.218, 12.884], [-2.311, 9.051, 13.736], [1.046, 4.302, 13.734], [-1.484, 2.507, 13.735], [-4.845, 7.254, 13.734], [-0.628, 6.671, 13.766], [-3.17, 4.885, 13.766], [3.137, 3.998, 14.583], [0.618, 2.217, 14.608], [1.458, 6.368, 14.606], [-1.057, 4.59, 14.612], [-0.219, 8.75, 14.607], [-2.742, 6.965, 14.612], [2.298, 5.181, 15.544], [-0.22, 3.404, 15.553], [0.619, 7.559, 15.557], [-1.9, 5.778, 15.558], [-1.06, 9.937, 15.545], [-3.58, 8.151, 15.552], [1.88, 3.108, 16.197], [-0.644, 1.327, 16.198], [0.2, 5.48, 16.205], [-2.32, 3.696, 16.206], [-1.48, 7.859, 16.205], [-3.997, 6.076, 16.207], [2.297, 5.189, 17.852], [-0.222, 3.405, 17.853], [0.621, 7.558, 17.86], [-1.903, 5.777, 17.861], [-1.061, 9.93, 17.851], [-3.578, 8.147, 17.853], [1.877, 3.107, 18.5], [-0.642, 1.326, 18.501], [0.197, 5.481, 18.505], [-2.321, 3.704, 18.514], [-1.478, 7.855, 18.506], [-3.998, 6.069, 18.514], [1.035, 4.295, 19.446], [-1.48, 2.517, 19.451], [-0.641, 6.668, 19.45], [-3.16, 4.887, 19.475], [-2.316, 9.041, 19.447], [-4.839, 7.257, 19.452]]}}], "notes_on_the_results": {"notes": ["the search could add or remove atoms at the chemical potentials given, as if from a reservoir, and the interface energy includes what that gained; had the two crystals been their only source, with pure elements left over, the same cells would give 4.92 J/m², or less if those elements reacted in turn"]}, "run_times": ["structure search with the learned potential PET-MAD, 3 runs (200 to 264 atoms): 1,167 to 1,502 s each on 16 vCPUs (Intel Xeon).", "r²SCAN relaxation in our DFT code, 2 runs (200 to 264 atoms): 242 to 315 s each on 16 vCPUs (AMD EPYC).", "r²SCAN single point in our DFT code (200 atoms): 1,198 s on 16 vCPUs (Intel Xeon).", "r²SCAN single point in our DFT code (264 atoms): 143 s on 16 vCPUs (AMD EPYC)."]}